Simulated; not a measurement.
{"formula": "Ba8SrB6N12", "space_group": "Pm-3m", "property": "relaxed structure and formation energy", "method": {"name": "r²SCAN", "program": "dft", "known_error": "On compounds other than oxides and halides in our tests, it missed measured formation enthalpies by 0.06 eV per atom and volumes by 1.6% on average. Its competing phases and elements may have used one too. Put on one zero, their energies agreed within 0.13 meV per atom in nine of ten, but about one magnetic run in fifty ended in another state."}, "notes": ["A learned potential took the relaxation's first steps, and DFT finished it. No distortion of lower symmetry was looked for, except any that an order of spins or orbitals brings, so the crystal may be unstable against one.", "The hull is built from a list of measured and predicted phases of these elements, in the same method. Most of those were relaxed by a learned potential and then loosely by DFT, which in a few left the potential's cell as it was.", "A label such as B1 counts that element's sites, in the structure's order.", "The formation energy is relative to bcc Ba, fcc Sr (ferromagnetic in r²SCAN, unlike the real metal; the moments lower that metal by about 8 meV per Sr atom), α-rhombohedral B and N₂ molecules.", "Our list of phases has no other structure of this formula, so none was compared.", "The relaxed crystal is itself among the listed phases, one from the Materials Project.", "The gap in r²SCAN is typically 20 to 30% too narrow, by our tests."], "caution": "Some of these results are doubtful; see the notes after them.", "values": {"formation_energy_eV_per_atom": -1.234, "energy_above_hull_meV_per_atom": 0, "cohesive_energy_eV_per_atom": 5.41, "band_gap_eV": 2.61, "density_g_per_cm3": 4.65, "volume_Å3_per_atom": 18.77, "magnetic_order": "none", "dimensions_of_bonding": 3, "is_polar": false, "nearest_neighbours_Å": {"B–N": 1.34, "Sr–N": 2.64, "Ba–N": 2.79}, "neighbours": {"Ba": "6 N (3 at 2.79 and 3 at 3.00 Å) [BaN₆ octahedron, angles 77 to 99°]", "Sr": "6 N at 2.64 Å [SrN₆ octahedron]", "B1": "2 N at 1.34 Å (180° apart)", "B2": "2 N at 1.35 Å (180° apart)", "N1": "1 B at 1.35 Å, 1 Sr at 2.64 Å and 4 Ba at 3.00 Å", "N2": "1 B at 1.34 Å and 4 Ba at 2.79 Å"}, "shortest_distances_of_other_pairs_Å": {"Ba–Sr": 3.62, "Ba–Ba": 3.8}, "lowest_mixture_of_other_formulas": [{"formula": "Ba3B2N4", "space_group": "P2_12_12_1", "share_of_atoms": 0.889, "formation_energy_eV_per_atom": -1.225, "structure_is_from": "the Materials Project"}, {"formula": "Sr3B2N4", "space_group": "P2_12_12_1", "share_of_atoms": 0.111, "formation_energy_eV_per_atom": -1.288, "structure_is_from": "OQMD"}], "energy_above_that_mixture_meV_per_atom": -2}, "structure": {"cell": {"a": 7.973}, "sites": [["Ba", "8g", 0.2619, 0.2619, 0.2619], ["Sr", "1a", 0, 0, 0], ["B", "3c", 0, 0.5, 0.5], ["B", "3d", 0.5, 0, 0], ["N", "6e", 0.3306, 0, 0], ["N", "6f", 0.1681, 0.5, 0.5]], "relaxed_in": "r²SCAN", "before_relaxation": {"source": "a calculated one from the Materials Project", "space_group": "Pm-3m", "cell": {"a": 8.048}, "sites": [["Ba", "8g", 0.262, 0.262, 0.262], ["Sr", "1a", 0, 0, 0], ["B", "3c", 0, 0.5, 0.5], ["B", "3d", 0.5, 0, 0], ["N", "6e", 0.3311, 0, 0], ["N", "6f", 0.1676, 0.5, 0.5]]}}, "notes_on_the_results": {"notes": ["Through its 6 N, Ba shares a face with 1 Sr, edges with 6 Ba, and corners with 6 Ba (Ba–N–Ba 149 to 159°). Through its 6 N, Sr shares faces with 8 Ba. That count leaves out B.", "No moments survive from a start with parallel spins.", "Whether the band gap is direct is left open, since the calculated cell is nearly 2 copies of a smaller one, whose bands it folds together."]}, "run_times": {"relaxation_and_ground_state": ["The learned potential PET-MAD, first guess at the structure, which DFT may not use (27 atoms): 13 s on 4 vCPUs (Intel Xeon).", "r²SCAN single point, 2 runs (27 atoms): 16 s (3×3×3 k-mesh, spin-polarised) and 19 s (5×5×5 k-mesh) on 4 vCPUs.", "r²SCAN relaxation (27 atoms, 3×3×3 k-mesh, 5 steps): 6 s on 16 vCPUs (AMD EPYC).", "r²SCAN single point with band energies, 2 runs (27 atoms, 3×3×3 k-mesh): 6 s (bands at 2 k-points) and 13 s (bands at 18 k-points) on 4 vCPUs.", "Together these used 6.1 vCPU-minutes."]}}